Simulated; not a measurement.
{"formula": "Cu4ZrTe4", "space_group": "I-42m", "property": "lattice thermal conductivity", "of": {"temperature_K": 300}, "method": {"name": "the phonons' Boltzmann equation with three-phonon, four-phonon and isotope scattering, and wave-like tunnelling between branches, on forces from r²SCAN+rVV10", "program": "The DFT code, phono3py 4.13 and FourPhonon 1.3, with our own scripts for the force constants", "known_error": "In our test of r²SCAN near 300 K on 44 crystals that are bonded in three dimensions, it lay typically 13% above single crystals' measured values and 50% above polycrystals', and one in ten was off by a factor of 2."}, "notes": ["The crystal is taken as perfectly ordered, and any mixing of its elements on one kind of site, as in a solid solution, would usually lower the conductivity, and greatly if their masses differ widely.", "The conductivity is a mean over directions, for the perfect lattice as it is at 0 K, whether or not that survives to this temperature.", "The force constants were fitted to the forces in 132 randomly displaced supercells, with Born charges found by perturbation theory with r²SCAN.", "The strongest bonds set the cubic forces' share, which says little of a loosely held atom.", "The carriers' medians are weighted by the heat that each mode carries, and that of the free path needn't be the product of the other two. These medians follow whichever modes still carry the heat, so more scattering can raise them.", "Branches are counted from the lowest at each wavevector.", "The phonons' mesh has 1,210 wavevectors, and a listed mode's share of the heat is that of all its equivalent wavevectors together. The modes nearest Γ also stand for the longer waves that the mesh misses, so their shares, and those of the lowest frequencies, depend on the mesh.", "Tunnelling between branches is in the conductivity, and is left out of the shares of the heat and of the medians.", "An element's sites are numbered in the order in which the structure lists them.", "Wavevectors q are in the reciprocal axes of the conventional cell.", "The values leave out spin–orbit coupling.", "The remaining notes are on the crystal's structure and ground state.", "r²SCAN+rVV10 puts Cu's and Ag's filled d levels too high, so such a compound's gap is typically 0.6 to 1.1 eV too narrow, and can close."], "values": {"conductivity_W_per_m_K": 3.5, "conductivity_by_axis_W_per_m_K": {"a": 3.7, "b": 3.7, "c": 2.9}, "isotopically_pure_conductivity_W_per_m_K": 3.5, "conductivity_in_100_nm_grains_W_per_m_K": 2.0, "conductivity_by_axis_within_one_100_nm_grain_W_per_m_K": {"a": 2.1, "b": 2.1, "c": 1.7}, "frequency_below_which_heat_is_carried_in_100_nm_grains_cm-1": {"50%": 42, "90%": 78}, "percent_of_heat_by_the_lowest_three_branches_in_100_nm_grains": 75, "lattice_thermal_diffusivity_mm2_per_s": 2.1, "isochoric_heat_capacity_MJ_per_m3_K": 1.63, "heat_carriers": {"median_free_path_nm": 64, "median_speed_km_per_s": 1.9, "median_lifetime_ps": 28, "percent_of_heat_capacity_that_carries_half_the_heat": 0.73}, "frequency_below_which_heat_is_carried_cm-1": {"50%": 33, "90%": 67}, "percent_of_heat_by_frequency_cm-1": {"0 to 20": 25, "20 to 30": 21, "30 to 40": 15, "40 to 50": 16, "50 to 60": 9, "60 to 70": 4, "70 to 80": 3, "80 to 90": 2, "over 90": 4}, "percent_of_heat_by_branch": {"1": 29, "2": 31, "3": 24, "4": 3, "5": 2, "6": 3, "7 to 27": 6}, "modes_that_carry_the_most_heat": [{"branch": 3, "at": "q = (1/11, 0, 0)", "equivalent_wavevectors": 4, "frequency_cm-1": 18, "speed_km_per_s": 3.6, "lifetime_ps": 130, "percent_of_heat": 5.7}, {"branch": 2, "at": "q = (1/11, 0, 0)", "equivalent_wavevectors": 4, "frequency_cm-1": 12, "speed_km_per_s": 2.4, "lifetime_ps": 190, "percent_of_heat": 3.6}, {"branch": 1, "at": "q = (1/11, 0, 1/5)", "equivalent_wavevectors": 8, "frequency_cm-1": 14, "speed_km_per_s": 1.8, "lifetime_ps": 150, "percent_of_heat": 2.9}, {"branch": 2, "at": "q = (1/11, 0, 1/5)", "equivalent_wavevectors": 8, "frequency_cm-1": 17, "speed_km_per_s": 2.3, "lifetime_ps": 79, "percent_of_heat": 2.4}, {"branch": 1, "at": "q = (1/11, 0, 0)", "equivalent_wavevectors": 4, "frequency_cm-1": 11, "speed_km_per_s": 2.2, "lifetime_ps": 160, "percent_of_heat": 2.4}, {"branch": 3, "at": "q = (1/11, 0, 1/5)", "equivalent_wavevectors": 8, "frequency_cm-1": 29, "speed_km_per_s": 3.7, "lifetime_ps": 29, "percent_of_heat": 2.3}, {"branch": 3, "at": "q = (1/11, 1/11, 0)", "equivalent_wavevectors": 4, "frequency_cm-1": 28, "speed_km_per_s": 3.8, "lifetime_ps": 48, "percent_of_heat": 1.9}, {"branch": 1, "at": "q = (2/11, 1/11, 1/5)", "equivalent_wavevectors": 16, "frequency_cm-1": 24, "speed_km_per_s": 1.8, "lifetime_ps": 65, "percent_of_heat": 1.9}], "heat_capacity_weighted_anharmonic_linewidth_percent_of_frequency": 2.3, "cubic_forces_at_classical_thermal_displacements_percent_of_harmonic": 19, "four_phonon_percent_of_heat_carrying_phonons_scattering": 10, "tunnelling_percent_of_conductivity": 2}, "structure": {"cell": {"a": 5.987, "c": 12.25}, "sites": [["Cu", "4c", 0, 0.5, 0], ["Cu", "4e", 0, 0, 0.2343], ["Zr", "2a", 0, 0, 0], ["Te", "8i", 0.2355, 0.2355, 0.3716]], "relaxed_in": "r²SCAN+rVV10", "starting_structure": "a calculated one from the Alexandria database"}, "ground_state": {"method": "r²SCAN+rVV10", "program": "dft", "energy_above_hull_meV_per_atom": 58, "magnetic_order": "none"}, "notes_on_the_results": {"notes": ["The conductivity would be 11% higher without four-phonon scattering, and 1% lower in the relaxation-time approximation.", "Our own correction for the longest sound waves, which phono3py's mesh samples poorly, gives 12% of the conductivity.", "The grains' walls are taken to scatter every phonon. The conductivity in grains includes 0.08 W/(m K) of tunnelling, which was calculated again with the walls' scattering added to the modes' widths. The values by axis within one grain include tunnelling.", "By the fitted force constants, the lowest optical mode at Γ is 62 cm⁻¹, with 64% of its kinetic energy on Te and 36% on Cu (19% on Cu2 and 17% on Cu1); and the lowest mode of the waves that double the cell, at q = (1/2, 1/2, 0), is 38 cm⁻¹, with 66% of its kinetic energy on Te and 34% on Cu (18% on Cu1 and 16% on Cu2). Under 40 cm⁻¹ the fit can be off by tens of cm⁻¹, and can hide a weak instability. A mode can be low because its atoms are heavy, so these shares needn't show which atom is held most loosely.", "A separate calculation of its harmonic spectrum, by frozen waves, found no imaginary mode at its own wavevectors."]}, "run_times": {"this_property": ["Drawing of randomly displaced supercells: 2 s on 4 vCPUs (AMD EPYC).", "r²SCAN+rVV10 single point, 132 runs: from 8 s (27 atoms, 12 k-points) to 27 s (45 atoms, 16 k-points) on 16 vCPUs (AMD EPYC), summing to 33 min.", "r²SCAN+rVV10 single point, 4 runs (27 atoms, 9 k-points): 22 to 23 s each on 4 vCPUs (AMD EPYC), summing to 90 s.", "r²SCAN DFPT permittivity and Born charges with their ground state (9 atoms, 75 k-points, further k-points of its own for the field's response): 49 s on 4 vCPUs (Intel Xeon 6975P-C).", "phono3py and FourPhonon, phonon Boltzmann transport with three-phonon scattering and randomly sampled four-phonon processes, after a fit of force constants to given forces (9 atoms, 1,210 three-phonon q-points): 7.1 min on 16 vCPUs (AMD EPYC).", "Together these used 11 vCPU-hours."]}}